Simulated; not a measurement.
{"formula": "RbAlSiO4", "space_group": "Pna2_1", "property": "point defect", "of": {"defect": "Rb vacancy"}, "method": {"name": "DD-RSH-CAM supercell at one k-point, with the atoms held where r²SCAN left them after a search in PBEsol, and corrected for its size", "program": "VASP 6.6.1, with our DFT code for the band gap and the permittivities, and pydefect 0.10.1 for the correction"}, "notes": ["Charges from +1 to −1 were calculated, in a supercell of 56 atoms whose images lie 10.2 Å apart. There, at one mean-value k-point, away from Γ, VASP relaxed six defect structures with PBEsol, and then, with r²SCAN, the best at each charge that the defect held. A relaxation stops, often at its first step in the second functional, once it is predicted to gain under 4 meV more in the first or 8 meV in the second, and that gain is counted. One that runs out of steps may have up to 50 meV left. The size correction (after Kumagai and Oba) uses a static permittivity of 6.5 to 7.7 by axis.", "In our tests on nine oxides of Zn, Cd or main-group metals, DD-RSH-CAM's gap was always wider than the measured one, by 0.7 eV on average. So this gap may be too wide, and levels may lie nearer one edge or both than is given.", "The remaining notes are on the crystal's structure and ground state.", "The gap in r²SCAN is typically 20 to 30% too narrow, by our tests."], "caution": "Some of these results are doubtful; see the notes after them.", "structure": {"cell": {"a": 8.756, "b": 9.209, "c": 5.324}, "sites": [["Rb", "4a", 0.0011, 0.2065, 0], ["Al", "4a", 0.1875, 0.5832, 0.0196], ["Si", "4a", 0.1934, 0.416, 0.52], ["O", "4a", 0.0097, 0.415, 0.5184], ["O", "4a", 0.2423, 0.9595, 0.743], ["O", "4a", 0.2429, 0.0337, 0.2237], ["O", "4a", 0.2476, 0.7564, 0.1024]], "relaxed_in": "r²SCAN", "starting_structure": "a calculated one from the Materials Project"}, "values": {"host_band_gap_eV": 9.19, "stable_charges": [0, -1], "further_charges_may_be_stable": true, "transition_levels": [{"charges": "0/-1", "above_valence_band_eV": 2.45, "below_conduction_band_eV": 6.74}]}, "ground_state": {"method": "r²SCAN", "program": "our DFT code", "energy_above_hull_meV_per_atom": 0, "magnetic_order": "none"}, "notes_on_the_results": {"notes": ["VASP then ran DD-RSH-CAM on two of the defect's structures and on the perfect cell, with the atoms held. Those are the states that were stable in r²SCAN or might become so, and the hybrid hasn't tested any other charge. The valence-band top is the perfect cell's highest level, moved by r²SCAN's step from its k-point to the true top, and the gap of 9.2 eV is DD-RSH-CAM's by our DFT code. DD-RSH-CAM's share of exact exchange falls from 100% at short range to 42% at long range, which is the inverse of the crystal's electronic permittivity, and is half way between at 0.4 Å.", "As the Fermi level rises through the gap, the defect's charge goes from 0 to −1. (0/−1) lies 2.45 eV above the valence-band top and 6.74 eV below the conduction-band bottom. No positive state was found to be stable in the gap (but no starting structure put a second hole into the first one's distortion).", "Counting from the valence-band top, the study from r²SCAN's energies, in HSE06's gap of 6.3 eV, has (0/−1) at 1.52 eV. That puts (0/−1) 4.73 eV below HSE06's conduction-band bottom. That study's energy at a charge of 0 isn't plain r²SCAN's, whose self-interaction tends to spread a carrier. The trapped hole's energy is taken from its orbital, as calculated in the same structure without that carrier.", "At a charge of −1, its 11 nearest O (at first 2.90 to 3.50 Å away) move about 0.05 Å outwards. At a charge of 0, with one unpaired electron and 77% of the atoms' spin on one O, its 11 nearest O (at first 2.90 to 3.50 Å away) move by up to 0.1 Å outwards and 0.1 Å inwards.", "At a charge of 0, DD-RSH-CAM leaves a force of 2.2 eV/Å, net of any in the perfect cell, on an atom, so that state might gain up to some tenths of an eV by relaxing. With self-interaction taken out, the study in r²SCAN traps a hole 1.52 eV from the valence-band top, at a charge of 0. Methods can differ by half an eV or more on such a carrier, even on one structure."], "on_the_method": {"known_error": "This sort of defect wasn't checked systematically, but donors' levels deeper than 0.1 eV were 0.4 eV from measured ones on average, and anion vacancies' 0.2 eV."}}, "run_times": {"this_property": ["Our DFT code, r²SCAN DFPT permittivity and Born charges with their ground state (28 atoms, 24 k-points, further k-points of its own for the field's response): 19 s on 16 vCPUs (AMD EPYC).", "Our DFT code, RPA@r²SCAN dielectric matrix at one q-point with its ground state (28 atoms, 2 k-points, 1,791 empty bands, 150 eV screening cutoff): 52 s on 16 vCPUs (AMD EPYC).", "Our DFT code, DD-RSH-CAM single point (28 atoms, 18 k-points): 89 s on 16 vCPUs (AMD EPYC).", "Our DFT code, DD-RSH-CAM's screened stand-in single point with band energies (28 atoms, 18 k-points, bands at 1 k-point): 88 s on 16 vCPUs (AMD EPYC).", "Our DFT code, r²SCAN single point (28 atoms, 24 k-points): 16 s on 4 vCPUs (AMD EPYC).", "Our DFT code, HSE06 single point with band energies (28 atoms, 18 k-points, bands at 1 k-point): 2.0 min on 16 vCPUs (AMD EPYC).", "Our DFT code, r²SCAN single point with band energies (28 atoms, 54 k-points, bands at 4 k-points): 26 s on 4 vCPUs (AMD EPYC).", "Our DFT code, r²SCAN DFPT Γ-point phonons, permittivity and Born charges with their ground state (28 atoms, 24 k-points, further k-points of its own for the field's response): 70 s on 16 vCPUs (AMD EPYC).", "pydefect, finite-size charge corrections, 16 runs: 2 s each on 4 vCPUs, summing to 32 s.", "Its runs, timed or not, include those on the perfect crystal, and the semilocal search for the defect's structures."]}}